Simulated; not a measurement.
{"formula": "NdCuOTe", "space_group": "P4/nmm", "property": "band gap under pressure", "method": {"name": "r²SCAN, from cells of slightly less and more volume with the shape and atoms relaxed, at 0 K", "program": "our DFT code", "known_error": "In our tests of r²SCAN on nine mostly stiff crystals without moments, the gap's dE/d ln V was on average 1.0 eV from the measured one and its dE/dP 7 meV per GPa, though a soft crystal's error per GPa can be many times that; none of those tests used our PAW files with 4f in the core."}, "notes": ["With 4f held in the core, the band edges are those of the other electrons, and the real crystal may have a 4f level between them.", "The slopes leave out spin–orbit coupling, which can change them.", "The remaining notes are on the crystal's structure and ground state.", "Nd is calculated as trivalent, with its 4f electrons held in the core, so their moment and levels are left out. Its PAW file is pslibrary's, regenerated with an added f projector that was set by agreement with VASP.", "r²SCAN puts Cu's and Ag's filled d levels too high, so such a compound's gap is typically 0.6 to 1.1 eV too narrow, and can close.", "With spin–orbit coupling a gap in r²SCAN is usually too narrow, so it needn't be nearer the real one than the gap without.", "The ground state's values with spin–orbit coupling are our DFT code's without it, plus the changes that VASP finds in r²SCAN, since our DFT code can't add it with our PAW files that hold 4f electrons in the core."], "caution": "Some of these results are doubtful; see the notes after them.", "values": {"gap_slope_with_pressure_meV_per_GPa": 23.3, "gap_slope_with_log_volume_eV": -1.73, "least_direct_gap_slope_with_log_volume_eV": 2.1, "hydrostatic_bulk_modulus_GPa": 74.5}, "structure": {"origin_choice": 2, "cell": {"a": 4.111, "c": 9.396}, "sites": [["Nd", "2c", 0.25, 0.25, 0.3771], ["Cu", "2a", 0.75, 0.25, 0], ["O", "2b", 0.75, 0.25, 0.5], ["Te", "2c", 0.25, 0.25, 0.8223]], "relaxed_in": "r²SCAN", "starting_structure": "a calculated one from the Materials Project"}, "ground_state": {"method": "r²SCAN", "program": "our DFT code", "energy_above_hull_meV_per_atom": 23, "band_gap_eV": 1.69, "band_gap_with_spin_orbit_eV": 1.47, "magnetic_order_without_4f_moments": "none"}, "notes_on_the_results": {"notes": ["With 2% less and more volume (steps of 0.02 in ln V), and the shape and atoms relaxed, the pressure changes by +1.55 and −1.43 GPa, which is a bulk modulus of 74.5 GPa. Each 1% of volume changes a by 0.23% and c by 0.54%.", "The r²SCAN gap changes by +34 meV when squeezed and by −36 meV when stretched, so dE/d ln V is −1.73 eV and dE/dP is 23.3 meV per GPa.", "The least direct gap changes by −44 meV when squeezed and by +39 meV when stretched, so its dE/d ln V is 2.10 eV and its dE/dP is −28.1 meV per GPa.", "Its elastic constants didn't settle whether the structure is mechanically stable, and these results are for it with its symmetry kept.", "The remaining notes are on the crystal's structure and ground state.", "The ground state's band edges weren't searched for again with spin–orbit coupling, so its gap with that may be too wide."]}, "run_times": {"this_property": ["Our DFT code, r²SCAN relaxation in a fixed cell, 5 runs (8 atoms, 256 k-points): from 23 s (1 step) to 36 s (3 steps) on 4 vCPUs (AMD EPYC), summing to 2.4 min.", "Our DFT code, r²SCAN single point with band energies, 3 runs (8 atoms, 64 k-points): from 12 s (bands at 25 k-points) to 14 s (bands at 56 k-points) on 4 vCPUs (AMD EPYC), summing to 39 s.", "Together these used 12 vCPU-minutes."]}}